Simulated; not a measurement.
{"formula": "Ba2PtSe", "space_group": "R-3m", "property": "band gap under pressure", "method": {"name": "r²SCAN+rVV10, from cells of slightly less and more volume with the shape and atoms relaxed, at 0 K", "program": "dft", "known_error": "In our tests of r²SCAN on nine mostly stiff crystals without moments, the gap's dE/d ln V was on average 1.0 eV from the measured one and its dE/dP 7 meV per GPa, though a soft crystal's error per GPa can be many times that."}, "notes": ["The slopes leave out spin–orbit coupling, which can change them.", "The remaining notes are on the crystal's structure and ground state.", "The gap in r²SCAN+rVV10 is typically 20 to 30% too narrow, by our tests.", "With spin–orbit coupling a gap in r²SCAN+rVV10 is usually too narrow, so it needn't be nearer the real one than the gap without."], "caution": "Some of these results are doubtful; see the notes after them.", "structure": {"cell": {"a": 4.576, "c": 22.528}, "sites": [["Ba", "6c", 0, 0, 0.2526], ["Pt", "3a", 0, 0, 0], ["Se", "3b", 0, 0, 0.5]], "relaxed_in": "r²SCAN+rVV10", "starting_structure": "a calculated one from the Alexandria database"}, "values": {"gap_slope_with_pressure_meV_per_GPa": -14.6, "gap_slope_with_log_volume_eV": 0.61, "least_direct_gap_slope_with_log_volume_eV": 0.6, "hydrostatic_bulk_modulus_GPa": 41.4}, "ground_state": {"method": "r²SCAN+rVV10", "program": "dft", "energy_above_hull_meV_per_atom": 98, "band_gap_eV": 1.78, "band_gap_with_spin_orbit_eV": 1.58, "magnetic_order": "none"}, "notes_on_the_results": {"notes": ["With 2% less and more volume (steps of 0.02 in ln V), and the shape and atoms relaxed, the pressure changes by +0.86 and −0.79 GPa, which is a bulk modulus of 41.4 GPa. Each 1% of volume changes a by 0.34% and c by 0.32%.", "The r²SCAN+rVV10 gap changes by −13 meV when squeezed and by +11 meV when stretched, so dE/d ln V is 0.61 eV and dE/dP is −14.6 meV per GPa.", "The least direct gap changes by −13 meV when squeezed and by +11 meV when stretched, so its dE/d ln V is 0.60 eV and its dE/dP is −14.5 meV per GPa.", "A slope of under 1 eV in the volume is within the method's error, so even its sign is unsure."]}, "run_times": {"this_property": ["r²SCAN+rVV10 relaxation in a fixed cell, 5 runs (4 atoms, 256 k-points): from 9 s (1 step) to 12 s (3 steps) on 4 vCPUs, summing to 51 s.", "r²SCAN+rVV10 single point with band energies, 3 runs (4 atoms, 64 k-points, bands at 39 k-points): 7 to 8 s each on 4 vCPUs (AMD EPYC), summing to 22 s.", "Together these used 4.9 vCPU-minutes."]}}